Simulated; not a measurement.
{"formula": "CaRe3(OH)3S4·3H2O", "space_group": "P-3", "property": "spin–orbit splittings at the band edges", "method": {"name": "r²SCAN with spin–orbit coupling", "program": "dft", "known_error": "In our tests on 11 semiconductors with no atom heavier than tellurium, r²SCAN's split-off energies were typically 5% under the measured ones (in Carrier and Wei, arXiv:cond-mat/0403409), while its gaps are usually too narrow, and its spin splittings have had only one test against measurement (Sakano et al., arXiv:1205.3005)."}, "notes": ["The bands, and so the gap, were made self-consistent with spin–orbit coupling, with no atom moved.", "The crystal has an inversion, which with time reversal keeps every level twofold, so no band's spins are split.", "The remaining notes are on the crystal's structure and ground state.", "The gap in r²SCAN+rVV10 is typically 20 to 30% too narrow, by our tests.", "With spin–orbit coupling a gap in r²SCAN+rVV10 is usually too narrow, so it needn't be nearer the real one than the gap without."], "caution": "The crystal's structure or ground state is in some doubt; see the notes after the results.", "values": {"r²SCAN_gap_without_the_coupling_eV": 2.85, "r²SCAN_gap_with_the_coupling_eV": 2.73, "valence_top_at": "M", "conduction_bottom_at": "Γ", "valence_spin_splitting_meV": 0, "valence_spin_splitting_coefficient_α_eV_Å": 0, "conduction_spin_splitting_meV": 0, "conduction_spin_splitting_coefficient_α_eV_Å": 0}, "structure": {"cell": {"a": 8.273, "c": 9.294}, "sites": [["Ca", "2d", "1/3", "2/3", 0.1157], ["Re", "6g", 0.0537, 0.2007, 0.3866], ["O", "6g", 0.1021, 0.4255, 0.2528], ["O", "6g", 0.1326, 0.7293, 0.9716], ["H", "6g", 0.0507, 0.4906, 0.3067], ["H", "6g", 0.136, 0.3262, 0.9621], ["H", "6g", 0.0626, 0.6769, 0.8805], ["S", "2c", 0, 0, 0.1831], ["S", "6g", 0.1025, 0.3763, 0.6043]], "relaxed_in": "r²SCAN+rVV10", "starting_structure": "a calculated one from the Materials Project"}, "ground_state": {"method": "r²SCAN+rVV10", "program": "dft", "energy_above_hull_meV_per_atom": 0, "magnetic_order": "none"}, "notes_on_the_results": {"notes": ["Without the coupling, neither edge is a threefold level that lies clear of the other bands, so no split-off energy is given.", "The remaining notes are on the crystal's structure and ground state.", "The crystal's relaxation moved far from the starting structure."]}, "run_times": {"this_property": ["r²SCAN single point (46 atoms, 18 k-points): 14 s on 4 vCPUs (AMD EPYC).", "r²SCAN single point (46 atoms, 81 k-points): 13 s on 16 vCPUs (AMD EPYC).", "r²SCAN single point with band energies, 3 runs (46 atoms, 18 k-points): from 18 s (bands at 42 k-points) to 24 s (bands at 45 k-points) on 16 vCPUs (AMD EPYC), summing to 63 s.", "r²SCAN+SOC single point with band energies (46 atoms, 18 k-points, with a search for the band edges over many further k-points): 19 s on 16 vCPUs (AMD EPYC).", "Together these used 26 vCPU-minutes."]}}